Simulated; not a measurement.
{"series": "A free film of a compound in the phase tetragonal (P4₂/nmc) with (101) faces, 5 layers of cations thick, at its crystal's own lattice, with 4 × (H2O taken up) on each face of the cell", "what_changes": "the compound", "about": "These values are gathered from the members' own records, and the series may have further members that aren't given here. A pair of members is compared in the methods that have both. The methods disagree on it if two put it in opposite orders, each by more than any stated margin, and it's otherwise too close to tell if one is within that margin. Signs are counted likewise. A percentage is null where the mean size is within the margin. Agreement between methods doesn't show that they're right.", "quantities": [{"quantity": "the mean surface energy of its two faces, against free H2O at 0 K, in J/m²", "methods_and_checks": ["Single points, in VASP unless another code is named, on r²SCAN+rVV10 structures that the learned potential PET-MAD searched, at 0 K with static nuclei. One-shot HSE06 is HSE06's energy and levels on r²SCAN+rVV10's orbitals, without self-consistency. r²SCAN+rVV10's adsorption energies of water, with no vibrations, against 10 heats measured on oxides' powders: 39% off on average (our mark is 25%), and 10 are too large in size; the changes between them are 59% off (mark 50%), and 26 of 33 go the right way. This missed our marks. r²SCAN+rVV10's adsorption energies of water and ammonia, with no vibrations, against 6 from thermal desorption off single faces of TiO2 and MgO: 24% off on average (our mark is 25%), and 5 are too large in size; the changes between them are 40% off (mark 50%), and 6 of 6 go the right way. This met our marks. r²SCAN+rVV10's surface energies with water, against 7 measured on powders: 62% off on average (our mark is 25%), and 0 are too large in size; the changes between them are 92% off (mark 50%), and 13 of 17 go the right way. This missed our marks. A search with twice the effort, from another seed, found a lower form, by over 0.02 J/m², in 3 of 34 films with an ending or moved ions that keep their phase. The largest gain was 0.09 J/m², or 8% of their mean surface energy. The records give the forms so found, but a film with no such start may have missed as much."], "members": [{"member": "HfO2", "note": "A film that we count as having left this phase is 0.12 J/m² lower in r²SCAN+rVV10. Any faces with which it leaves its phase are passed over, so its faces needn't be those that it has at other thicknesses. The bare film that its change counts from is only metastable, 0.09 J/m² over one that has left the phase, in r²SCAN+rVV10. Some of its molecules are on no cation, and its levels depend on how those are turned, so they aren't compared.", "r²SCAN+rVV10": -0.321, "r²SCAN": -0.383, "PBEsol": -0.467, "LDA": -0.778, "one-shot HSE06": -0.298}, {"member": "ZrO2", "r²SCAN+rVV10": -0.293, "r²SCAN": -0.323, "PBEsol": -0.337, "LDA": -0.65, "one-shot HSE06": -0.175}, {"member": "Hf0.5Zr0.5O2", "note": "A film that we count as having left this phase is 0.07 J/m² lower in r²SCAN+rVV10. The bare film that its change counts from is only metastable, 0.03 J/m² over one that has left the phase, in r²SCAN+rVV10.", "r²SCAN+rVV10": -0.289, "r²SCAN": -0.322, "PBEsol": -0.34, "LDA": -0.66, "one-shot HSE06": -0.177}], "agreement": {"margin": 0.02, "all methods": {"on_each_member's_sign": {"agree": 3, "disagree": 0}, "on_each_pair's_order": {"agree": 2, "disagree": 0, "too_close_to_tell": 1}}, "r²SCAN against r²SCAN+rVV10": {"on_each_member's_sign": {"agree": 3, "disagree": 0}, "on_each_pair's_order": {"agree": 2, "disagree": 0, "too_close_to_tell": 1}, "mean_difference": -0.0417, "mean_absolute_difference_as_percent_of_the_mean_size": 13.8, "mean_absolute_difference_in_changes_between_members_as_percent_of_their_mean_size": 100.0}, "PBEsol against r²SCAN+rVV10": {"on_each_member's_sign": {"agree": 3, "disagree": 0}, "on_each_pair's_order": {"agree": 2, "disagree": 0, "too_close_to_tell": 1}, "mean_difference": -0.0803, "mean_absolute_difference_as_percent_of_the_mean_size": 26.7, "mean_absolute_difference_in_changes_between_members_as_percent_of_their_mean_size": 318.7}, "LDA against r²SCAN+rVV10": {"on_each_member's_sign": {"agree": 3, "disagree": 0}, "on_each_pair's_order": {"agree": 2, "disagree": 0, "too_close_to_tell": 1}, "mean_difference": -0.395, "mean_absolute_difference_as_percent_of_the_mean_size": 131.2, "mean_absolute_difference_in_changes_between_members_as_percent_of_their_mean_size": 312.5}, "one-shot HSE06 against r²SCAN+rVV10": {"on_each_member's_sign": {"agree": 3, "disagree": 0}, "on_each_pair's_order": {"agree": 2, "disagree": 0, "too_close_to_tell": 1}, "mean_difference": 0.0843, "mean_absolute_difference_as_percent_of_the_mean_size": 28.0, "mean_absolute_difference_in_changes_between_members_as_percent_of_their_mean_size": 296.9}}}, {"quantity": "the film's energy over the compound's usual crystal, against free H2O at 0 K, in meV per cation", "methods_and_checks": ["Single points, in VASP unless another code is named, on r²SCAN+rVV10 structures that the learned potential PET-MAD searched, at 0 K with static nuclei. One-shot HSE06 is HSE06's energy and levels on r²SCAN+rVV10's orbitals, without self-consistency. r²SCAN+rVV10's adsorption energies of water, with no vibrations, against 10 heats measured on oxides' powders: 39% off on average (our mark is 25%), and 10 are too large in size; the changes between them are 59% off (mark 50%), and 26 of 33 go the right way. This missed our marks. r²SCAN+rVV10's adsorption energies of water and ammonia, with no vibrations, against 6 from thermal desorption off single faces of TiO2 and MgO: 24% off on average (our mark is 25%), and 5 are too large in size; the changes between them are 40% off (mark 50%), and 6 of 6 go the right way. This met our marks. r²SCAN+rVV10's surface energies with water, against 7 measured on powders: 62% off on average (our mark is 25%), and 0 are too large in size; the changes between them are 92% off (mark 50%), and 13 of 17 go the right way. This missed our marks. A search with twice the effort, from another seed, found a lower form, by over 0.02 J/m², in 3 of 34 films with an ending or moved ions that keep their phase. The largest gain was 0.09 J/m², or 8% of their mean surface energy. The records give the forms so found, but a film with no such start may have missed as much."], "members": [{"member": "HfO2", "note": "A film that we count as having left this phase is 0.12 J/m² lower in r²SCAN+rVV10. Any faces with which it leaves its phase are passed over, so its faces needn't be those that it has at other thicknesses. The bare film that its change counts from is only metastable, 0.09 J/m² over one that has left the phase, in r²SCAN+rVV10. Some of its molecules are on no cation, and its levels depend on how those are turned, so they aren't compared.", "r²SCAN+rVV10": 38.1, "r²SCAN": 40.7, "PBEsol": 4.5, "LDA": -102.5, "one-shot HSE06": 72.4}, {"member": "ZrO2", "r²SCAN+rVV10": -22.4, "r²SCAN": -11.8, "PBEsol": -17.1, "LDA": -129.9, "one-shot HSE06": 46.9}, {"member": "Hf0.5Zr0.5O2", "note": "A film that we count as having left this phase is 0.07 J/m² lower in r²SCAN+rVV10. The bare film that its change counts from is only metastable, 0.03 J/m² over one that has left the phase, in r²SCAN+rVV10.", "r²SCAN+rVV10": 13.6, "r²SCAN": 23.6, "PBEsol": 10.9, "LDA": -101.1, "one-shot HSE06": 76.0}], "agreement": {"margin": 3.0, "all methods": {"on_each_member's_sign": {"agree": 0, "disagree": 3}, "on_each_pair's_order": {"agree": 2, "disagree": 1}}, "r²SCAN against r²SCAN+rVV10": {"on_each_member's_sign": {"agree": 3, "disagree": 0}, "on_each_pair's_order": {"agree": 3, "disagree": 0}, "mean_difference": 7.73, "mean_absolute_difference_as_percent_of_the_mean_size": 31.3, "mean_absolute_difference_in_changes_between_members_as_percent_of_their_mean_size": 13.2}, "PBEsol against r²SCAN+rVV10": {"on_each_member's_sign": {"agree": 3, "disagree": 0}, "on_each_pair's_order": {"agree": 2, "disagree": 1}, "mean_difference": -10.3, "mean_absolute_difference_as_percent_of_the_mean_size": 56.1, "mean_absolute_difference_in_changes_between_members_as_percent_of_their_mean_size": 64.3}, "LDA against r²SCAN+rVV10": {"on_each_member's_sign": {"agree": 1, "disagree": 2}, "on_each_pair's_order": {"agree": 2, "disagree": 0, "too_close_to_tell": 1}, "mean_difference": -121.0, "mean_absolute_difference_as_percent_of_the_mean_size": 489.6, "mean_absolute_difference_in_changes_between_members_as_percent_of_their_mean_size": 54.7}, "one-shot HSE06 against r²SCAN+rVV10": {"on_each_member's_sign": {"agree": 2, "disagree": 1}, "on_each_pair's_order": {"agree": 2, "disagree": 1}, "mean_difference": 55.3, "mean_absolute_difference_as_percent_of_the_mean_size": 224.0, "mean_absolute_difference_in_changes_between_members_as_percent_of_their_mean_size": 57.9}}}, {"quantity": "the film's gap, in eV", "methods_and_checks": ["Single points, in VASP unless another code is named, on r²SCAN+rVV10 structures that the learned potential PET-MAD searched, at 0 K with static nuclei. One-shot HSE06 is HSE06's energy and levels on r²SCAN+rVV10's orbitals, without self-consistency. The crystals' ionisation energies in HSE06, one-shot or self-consistent, against 9 from photoemission on oxides and GaN: 7% off on average (our mark is 10%), and 3 are too large in size; the changes between them are 71% off (mark 50%), and 24 of 27 go the right way. This missed our marks. A search with twice the effort, from another seed, found a lower form, by over 0.02 J/m², in 3 of 34 films with an ending or moved ions that keep their phase. The largest gain was 0.09 J/m², or 8% of their mean surface energy. The records give the forms so found, but a film with no such start may have missed as much. With hydrogen on the faces, the levels depend on which of several nearly tied arrangements is lowest. In 33 of our first 94 watered films with several forms, those within 0.1 eV of each other differed by over 0.5 eV in the vacuum's step, and by up to 1.9 eV, or 30% of an ionisation energy. One-shot gaps are wider than self-consistent ones by 10% in TiO2, 32% in CeO2, and within 5% of them in our other compounds that had both."], "members": [{"member": "HfO2", "note": "A film that we count as having left this phase is 0.12 J/m² lower in r²SCAN+rVV10. Any faces with which it leaves its phase are passed over, so its faces needn't be those that it has at other thicknesses. The bare film that its change counts from is only metastable, 0.09 J/m² over one that has left the phase, in r²SCAN+rVV10. Some of its molecules are on no cation, and its levels depend on how those are turned, so they aren't compared."}, {"member": "ZrO2", "r²SCAN+rVV10": 4.77, "one-shot HSE06": 5.72}, {"member": "Hf0.5Zr0.5O2", "note": "A film that we count as having left this phase is 0.07 J/m² lower in r²SCAN+rVV10. The bare film that its change counts from is only metastable, 0.03 J/m² over one that has left the phase, in r²SCAN+rVV10.", "r²SCAN+rVV10": 4.8, "one-shot HSE06": 5.58}], "agreement": {"margin": 0.05, "one-shot HSE06 against r²SCAN+rVV10": {"on_each_member's_sign": {"agree": 2, "disagree": 0}, "on_each_pair's_order": {"agree": 0, "disagree": 0, "too_close_to_tell": 1}, "mean_difference": 0.865, "mean_absolute_difference_as_percent_of_the_mean_size": 18.1, "mean_absolute_difference_in_changes_between_members_as_percent_of_their_mean_size": null}}}, {"quantity": "the crystal's ionisation energy through the film's faces, as their mean, in eV", "methods_and_checks": ["Single points, in VASP unless another code is named, on r²SCAN+rVV10 structures that the learned potential PET-MAD searched, at 0 K with static nuclei. One-shot HSE06 is HSE06's energy and levels on r²SCAN+rVV10's orbitals, without self-consistency. The crystals' ionisation energies in HSE06, one-shot or self-consistent, against 9 from photoemission on oxides and GaN: 7% off on average (our mark is 10%), and 3 are too large in size; the changes between them are 71% off (mark 50%), and 24 of 27 go the right way. This missed our marks. A search with twice the effort, from another seed, found a lower form, by over 0.02 J/m², in 3 of 34 films with an ending or moved ions that keep their phase. The largest gain was 0.09 J/m², or 8% of their mean surface energy. The records give the forms so found, but a film with no such start may have missed as much. With hydrogen on the faces, the levels depend on which of several nearly tied arrangements is lowest. In 33 of our first 94 watered films with several forms, those within 0.1 eV of each other differed by over 0.5 eV in the vacuum's step, and by up to 1.9 eV, or 30% of an ionisation energy. One-shot gaps are wider than self-consistent ones by 10% in TiO2, 32% in CeO2, and within 5% of them in our other compounds that had both."], "members": [{"member": "HfO2", "note": "A film that we count as having left this phase is 0.12 J/m² lower in r²SCAN+rVV10. Any faces with which it leaves its phase are passed over, so its faces needn't be those that it has at other thicknesses. The bare film that its change counts from is only metastable, 0.09 J/m² over one that has left the phase, in r²SCAN+rVV10. Some of its molecules are on no cation, and its levels depend on how those are turned, so they aren't compared."}, {"member": "ZrO2", "r²SCAN+rVV10": 5.87, "one-shot HSE06": 6.59}, {"member": "Hf0.5Zr0.5O2", "note": "A film that we count as having left this phase is 0.07 J/m² lower in r²SCAN+rVV10. The bare film that its change counts from is only metastable, 0.03 J/m² over one that has left the phase, in r²SCAN+rVV10.", "r²SCAN+rVV10": 5.78, "one-shot HSE06": 6.49}], "agreement": {"margin": 0.05, "one-shot HSE06 against r²SCAN+rVV10": {"on_each_member's_sign": {"agree": 2, "disagree": 0}, "on_each_pair's_order": {"agree": 1, "disagree": 0}, "mean_difference": 0.715, "mean_absolute_difference_as_percent_of_the_mean_size": 12.3, "mean_absolute_difference_in_changes_between_members_as_percent_of_their_mean_size": 11.1}}}, {"quantity": "the energy of the change from the bare film, against free H2O at 0 K, in eV for each (H2O taken up)", "methods_and_checks": ["Single points, in VASP unless another code is named, on r²SCAN+rVV10 structures that the learned potential PET-MAD searched, at 0 K with static nuclei. One-shot HSE06 is HSE06's energy and levels on r²SCAN+rVV10's orbitals, without self-consistency. r²SCAN+rVV10's adsorption energies of water, with no vibrations, against 10 heats measured on oxides' powders: 39% off on average (our mark is 25%), and 10 are too large in size; the changes between them are 59% off (mark 50%), and 26 of 33 go the right way. This missed our marks. r²SCAN+rVV10's adsorption energies of water and ammonia, with no vibrations, against 6 from thermal desorption off single faces of TiO2 and MgO: 24% off on average (our mark is 25%), and 5 are too large in size; the changes between them are 40% off (mark 50%), and 6 of 6 go the right way. This met our marks. r²SCAN+rVV10's surface energies with water, against 7 measured on powders: 62% off on average (our mark is 25%), and 0 are too large in size; the changes between them are 92% off (mark 50%), and 13 of 17 go the right way. This missed our marks. A search with twice the effort, from another seed, found a lower form, by over 0.02 J/m², in 3 of 34 films with an ending or moved ions that keep their phase. The largest gain was 0.09 J/m², or 8% of their mean surface energy. The records give the forms so found, but a film with no such start may have missed as much."], "members": [{"member": "HfO2", "note": "A film that we count as having left this phase is 0.12 J/m² lower in r²SCAN+rVV10. Any faces with which it leaves its phase are passed over, so its faces needn't be those that it has at other thicknesses. The bare film that its change counts from is only metastable, 0.09 J/m² over one that has left the phase, in r²SCAN+rVV10. Some of its molecules are on no cation, and its levels depend on how those are turned, so they aren't compared.", "r²SCAN+rVV10": -1.31, "r²SCAN": -1.185, "PBEsol": -1.192, "LDA": -1.573, "one-shot HSE06": -1.047}, {"member": "ZrO2", "r²SCAN+rVV10": -1.245, "r²SCAN": -1.108, "PBEsol": -1.084, "LDA": -1.463, "one-shot HSE06": -0.947}, {"member": "Hf0.5Zr0.5O2", "note": "A film that we count as having left this phase is 0.07 J/m² lower in r²SCAN+rVV10. The bare film that its change counts from is only metastable, 0.03 J/m² over one that has left the phase, in r²SCAN+rVV10.", "r²SCAN+rVV10": -1.264, "r²SCAN": -1.124, "PBEsol": -1.095, "LDA": -1.48, "one-shot HSE06": -0.955}], "agreement": {"margin": 0.03, "all methods": {"on_each_member's_sign": {"agree": 3, "disagree": 0}, "on_each_pair's_order": {"agree": 2, "disagree": 0, "too_close_to_tell": 1}}, "r²SCAN against r²SCAN+rVV10": {"on_each_member's_sign": {"agree": 3, "disagree": 0}, "on_each_pair's_order": {"agree": 2, "disagree": 0, "too_close_to_tell": 1}, "mean_difference": 0.134, "mean_absolute_difference_as_percent_of_the_mean_size": 10.5, "mean_absolute_difference_in_changes_between_members_as_percent_of_their_mean_size": 23.1}, "PBEsol against r²SCAN+rVV10": {"on_each_member's_sign": {"agree": 3, "disagree": 0}, "on_each_pair's_order": {"agree": 2, "disagree": 0, "too_close_to_tell": 1}, "mean_difference": 0.149, "mean_absolute_difference_as_percent_of_the_mean_size": 11.7, "mean_absolute_difference_in_changes_between_members_as_percent_of_their_mean_size": 78.5}, "LDA against r²SCAN+rVV10": {"on_each_member's_sign": {"agree": 3, "disagree": 0}, "on_each_pair's_order": {"agree": 2, "disagree": 0, "too_close_to_tell": 1}, "mean_difference": -0.232, "mean_absolute_difference_as_percent_of_the_mean_size": 18.3, "mean_absolute_difference_in_changes_between_members_as_percent_of_their_mean_size": 72.3}, "one-shot HSE06 against r²SCAN+rVV10": {"on_each_member's_sign": {"agree": 3, "disagree": 0}, "on_each_pair's_order": {"agree": 2, "disagree": 0, "too_close_to_tell": 1}, "mean_difference": 0.29, "mean_absolute_difference_as_percent_of_the_mean_size": 22.8, "mean_absolute_difference_in_changes_between_members_as_percent_of_their_mean_size": 70.8}}}, {"quantity": "the mean surface stress, in N/m", "methods_and_checks": ["Single points, in VASP unless another code is named, on r²SCAN+rVV10 structures that the learned potential PET-MAD searched, at 0 K with static nuclei. One-shot HSE06 is HSE06's energy and levels on r²SCAN+rVV10's orbitals, without self-consistency. It hasn't been checked against measurements. A search with twice the effort, from another seed, found a lower form, by over 0.02 J/m², in 3 of 34 films with an ending or moved ions that keep their phase. The largest gain was 0.09 J/m², or 8% of their mean surface energy. The records give the forms so found, but a film with no such start may have missed as much."], "members": [{"member": "HfO2", "note": "A film that we count as having left this phase is 0.12 J/m² lower in r²SCAN+rVV10. Any faces with which it leaves its phase are passed over, so its faces needn't be those that it has at other thicknesses. The bare film that its change counts from is only metastable, 0.09 J/m² over one that has left the phase, in r²SCAN+rVV10. Some of its molecules are on no cation, and its levels depend on how those are turned, so they aren't compared.", "r²SCAN+rVV10": -1.66}, {"member": "ZrO2", "r²SCAN+rVV10": -0.21}, {"member": "Hf0.5Zr0.5O2", "note": "A film that we count as having left this phase is 0.07 J/m² lower in r²SCAN+rVV10. The bare film that its change counts from is only metastable, 0.03 J/m² over one that has left the phase, in r²SCAN+rVV10.", "r²SCAN+rVV10": -0.24}]}]}